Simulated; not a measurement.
{"formula": "MgMn4Si8O22", "space_group": "P1", "property": "effective masses", "method": {"name": "r²SCAN+U without spin–orbit coupling or phonons, as the bare bands' conductivity masses, averaged over each edge's carriers at 300 K", "program": "The DFT code and BoltzTraP2 26.3.1"}, "notes": ["A carrier's mass is the harmonic mean over directions.", "The distance to the next band is the least at one k-point, among the states within 0.1 eV of the edge.", "A density-of-states mass is that of one band with both spins which would hold as many carriers.", "The moments are held in their order, which a real crystal may have lost at 300 K. Another order, even of nearly the same energy, can halve or double a heavy mass.", "Values are capped at 50 mₑ. A heavier mass is only rough, and the interpolation's noise can make it far too light.", "These masses can depend strongly on the U, and with the same U two codes differed by a quarter in one of our tests. Real carriers in such a crystal may hop as small polarons, which are left out.", "Coordinates of k are in the reciprocal axes of the conventional cell.", "The remaining notes are on the crystal's structure and ground state.", "In our tests on oxides, the gap in r²SCAN with a U missed measured ones by 0.5 eV on average, and was about as often too wide as too narrow.", "r²SCAN+U can choose the wrong magnetic order, or give one to a crystal that really has none."], "caution": "Some of these results are doubtful; see the notes after them.", "values": {"electron_mass_mₑ": 11, "electron_masses_by_direction_mₑ": {"at 2° from c": 4.8, "at 19° from [110]": 19, "at 4° from [1−10]": "over 50"}, "electron_density_of_states_mass_mₑ": 8.0, "effective_density_of_conduction_states_at_300_K_per_cm3": 5.7e+20, "conduction_bottom_at": "Γ", "distance_to_the_next_conduction_band_of_its_spin_eV": 1.88, "distance_to_the_conduction_bottom_of_the_other_spin_eV": 0.02, "hole_mass_mₑ": 4.4, "hole_masses_by_direction_mₑ": {"along c": 1.6, "at 18° from [110]": 13, "at 6° from [1−10]": "over 50"}, "hole_density_of_states_mass_mₑ": 4.9, "effective_density_of_valence_states_at_300_K_per_cm3": 2.7e+20, "valence_top_at": "zone-boundary point k = (0.5, −0.5, 0)", "distance_to_the_next_valence_band_of_its_spin_eV": 1.03, "distance_to_the_valence_top_of_the_other_spin_eV": 0.59}, "structure": {"cell": {"a": 7.081, "b": 7.594, "c": 8.627, "alpha": 96.96, "beta": 102.37, "gamma": 108.92}, "sites": [["Mg", "1a", -0.0007, -0.0003, 0], ["Mn", "1a", 0.0402, 0.3747, 0.523], ["Mn", "1a", 0.2972, 0.0973, 0.7667], ["Mn", "1a", 0.5021, 0.3798, 0.5414], ["Mn", "1a", 0.7827, 0.1341, 0.7434], ["Si", "1a", 0.1038, 0.9699, 0.3775], ["Si", "1a", 0.1982, 0.5445, 0.9033], ["Si", "1a", 0.3709, 0.7774, 0.5338], ["Si", "1a", 0.3986, 0.1521, 0.185], ["Si", "1a", 0.6283, 0.5272, 0.9321], ["Si", "1a", 0.6768, 0.9836, 0.3558], ["Si", "1a", 0.915, 0.7227, 0.7449], ["Si", "1a", 0.9242, 0.3743, 0.1174], ["O", "1a", 0.0807, 0.359, 0.7543], ["O", "1a", 0.1111, 0.5227, 0.0608], ["O", "1a", 0.1439, 0.7165, 0.8274], ["O", "1a", 0.1486, 0.7947, 0.4467], ["O", "1a", 0.1802, 0.9956, 0.2133], ["O", "1a", 0.2291, 0.1659, 0.515], ["O", "1a", 0.2983, 0.1621, 0.0037], ["O", "1a", 0.3195, 0.5629, 0.567], ["O", "1a", 0.4459, 0.5979, 0.9613], ["O", "1a", 0.4742, 0.3386, 0.3229], ["O", "1a", 0.4791, 0.9482, 0.6915], ["O", "1a", 0.5186, 0.8122, 0.4109], ["O", "1a", 0.5507, 0.3592, 0.7699], ["O", "1a", 0.5571, 0.0373, 0.1977], ["O", "1a", 0.7346, 0.4577, 0.0852], ["O", "1a", 0.7792, 0.1692, 0.5051], ["O", "1a", 0.7821, 0.5558, 0.5918], ["O", "1a", 0.8049, 0.7137, 0.8998], ["O", "1a", 0.8544, 0.1726, 0.9926], ["O", "1a", 0.8575, 0.9163, 0.3138], ["O", "1a", 0.9645, 0.9446, 0.7394], ["O", "1a", 0.9893, 0.3545, 0.3008]], "relaxed_in": "r²SCAN+U (U = 1.7 eV on Mn)", "starting_structure": "a calculated one from the Materials Project"}, "ground_state": {"method": "r²SCAN+U", "program": "dft", "energy_above_hull_meV_per_atom": 73, "magnetic_order": "ferrimagnetic"}, "notes_on_the_results": {"notes": ["Electrons, whose edge lies at Γ: 4.77 mₑ at 2° from c, 18.9 at 19° from [110] and 160 at 4° from [1−10], with a harmonic mean of 11.2. Their density-of-states mass, that of one band with both spins which would hold as many carriers as all their valleys do, is 8.00 mₑ. At the edge's own wavevector, the next band of its spin lies 1.96 eV higher. Among the states within 0.1 eV of the edge, that vertical distance falls to about 1.88 eV. The other spin's edge lies about 0.02 eV higher.", "The valence band comes within 0.02 eV of its top at Γ too.", "Holes, whose edge lies at the zone-boundary point k = (0.5, −0.5, 0): 1.64 mₑ along c, 12.7 at 18° from [110] and 4600 at 6° from [1−10], with a harmonic mean of 4.36. Their band comes within 0.02 eV of that edge at Γ, where the gap counts as direct. Their density-of-states mass, that of one band with both spins which would hold as many carriers as all their valleys do, is 4.85 mₑ. At the edge's own wavevector, the next band of its spin lies 1.17 eV lower. Among the states within 0.1 eV of the edge, that vertical distance falls to about 1.03 eV. The other spin's edge lies about 0.59 eV lower.", "The gap of these bands, 0.94 eV, is well under HSE06's, 2.17, but HSE06 can overstate the gaps of such compounds, so either may be the nearer."], "on_the_method": {"known_error": "We have no test on magnets or on bands as narrow as its electrons' and holes', whose masses depend strongly on the functional and the U, and whose real carriers often hop as small polarons."}}, "run_times": {"this_property": ["r²SCAN+U single point with band energies, 4 runs (35 atoms, 96 k-points, spin-polarised): from 85 s (bands at 74 k-points) to 7.5 min (bands at 320 k-points) on 16 vCPUs (AMD EPYC), summing to 16 min.", "BoltzTraP2, band interpolation and Boltzmann transport (35 atoms, 3 bands, 344 irreducible k-points): 3 s on 4 vCPUs (AMD EPYC).", "Together these used 4.2 vCPU-hours."]}}